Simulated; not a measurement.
{"film": "amorphous InGaZnO₄", "defect": "none", "method": "Plane-wave PAW DFT in VASP 6.6.1, with the potentials In_d, Ga_d_GW, Zn, O and H, at 450 eV, in a periodic amorphous cell of about 72 metal atoms, made self-consistent at the one k-point (¼, ¼, ¼). Each run begins with a rough one in PBEsol, which in a charged cell gives a BRMIX warning, as it starts from neutral atoms. Every run is a single point at a structure that r²SCAN relaxed in our DFT code, in a cell that a learned potential had quenched. r²SCAN and LAK are meta-GGAs, and HSE06 is a screened hybrid. A quadrupole coupling, as NMR sees it, is C_Q = eQV_zz/h, where V_zz is the largest principal value in size of the electric field gradient at the nucleus, with the atoms at rest and no spin. η is that tensor's asymmetry, from 0 to 1, and near 1 the sign of C_Q means little. Q is 2.85783 for ²H, −25.58 for ¹⁷O, 772 for ¹¹⁵In, 107 for ⁷¹Ga and 122 for ⁶⁷Zn, in mb (Pyykkö, Mol. Phys. 116, 1328, 2018), the last good to 8%. The cores are frozen, so their polarisation is left out. Semicore r²SCAN frees the s and p shells under the metals' d shells, with their _sv_GW potentials at 520 eV. In, Ga and Zn count as bonded to O within 2.65, 2.35 and 2.5 Å, and to H within 2.45, 2.2 and 2.25, and H to O within 1.3.", "film's_making": "The film is modelled by 8 cubic, periodic and stoichiometric cells of 168 atoms, with no surface and no hydrogen of their own. A learned potential cooled each from a melt, at 10 K/ps from 1,900 to 700 K, at no pressure. r²SCAN relaxed the cells to zero pressure, though a cube keeps a shear stress of about 1 GPa, and aged them: it put a vacancy (neutral, and +2) or a proton at each O, or a hydride beside each metal atom, relaxed, undid that and relaxed again, and kept any form that was over 0.04 eV lower with no O–O or metal–metal bond. A wider search can still find lower ones. A sputtered or ALD film isn't made so, and its structure may differ.", "known_errors": "Against PySCF's r²SCAN with all electrons in 11 small molecules, the gradients at In, Ga and Zn were on average 10 to 12% too small with the usual potentials, and 2 to 4% with semicore ones, which free the next s and p shells. With either they were about 4% too small at O, and 3% too large at H. In four cells of amorphous InGaZnO₄, semicore potentials raised In's by 10%, Ga's by 9% and Zn's by 4%. No value here is corrected for that. In five defects' cells with the usual potentials, a cutoff of 600 eV or four k-points moved an element's in r²SCAN by under 1% on average. No larger cell was tried, and no second code has repeated a film.", "lab_check": "Against seven measured couplings of Zn, Ga and O in crystalline oxides and hydroxides, r²SCAN's median miss was 20%, which misses our bar of 15%, LAK's 20% and HSE06's 18%. r²SCAN's were 20 to 26% too small at three Ga, 43% at the one Zn, and up to 17% too large at three O. With semicore potentials, which we tried afterwards, its median miss was 18%. We found none at In or H, or in a film.", "series": "Quadrupole couplings: perfect cells of amorphous InGaZnO₄", "cell": {"name": "cell 3", "atoms": "In24 Ga24 Zn24 O96", "side_Å": 12.92, "film's_density_g/cm³": 5.84}, "¹¹⁵In": {"columns": "the atom (and its neighbours), its shortest and longest bonds in Å, C_Q in MHz in r²SCAN, LAK, HSE06 and semicore r²SCAN, and η in r²SCAN", "rows": ["0 (5 O) 2.12 2.20 219 217 230 241 0.32", "1 (5 O) 2.10 2.27 93 91 97 117 0.73", "2 (5 O) 2.08 2.27 -162 -160 -173 -183 0.59", "3 (5 O) 2.00 2.38 224 221 235 242 0.55", "4 (5 O) 2.03 2.24 -280 -277 -298 -305 0.61", "5 (6 O) 2.09 2.25 220 218 231 246 0.45", "6 (5 O) 2.07 2.37 156 156 166 159 0.79", "7 (5 O) 2.07 2.24 281 276 295 304 0.21", "8 (6 O) 2.10 2.24 -143 -141 -152 -152 0.14", "9 (5 O) 2.05 2.19 115 114 121 136 0.93", "10 (5 O) 2.04 2.33 233 232 247 235 0.90", "11 (6 O) 2.11 2.32 -178 -177 -188 -191 0.52", "12 (6 O) 2.08 2.58 401 396 423 443 0.60", "13 (6 O) 2.08 2.45 236 236 249 247 0.35", "14 (5 O) 2.05 2.23 306 303 323 340 0.42", "15 (5 O) 2.02 2.55 -122 -121 -128 -130 0.50", "16 (5 O) 2.05 2.20 168 166 174 187 0.73", "17 (6 O) 2.10 2.35 128 126 135 141 0.35", "18 (6 O) 2.12 2.26 -208 -206 -219 -221 0.20", "19 (6 O) 2.10 2.38 -109 -107 -116 -127 0.65", "20 (6 O) 2.06 2.41 -286 -284 -301 -302 0.90", "21 (6 O) 2.06 2.39 -258 -257 -272 -264 0.52", "22 (6 O) 2.12 2.42 92 91 97 99 0.75", "23 (6 O) 2.11 2.41 -223 -222 -234 234 0.93"], "mean_size_of_C_Q_MHz": {"all": {"r²SCAN": 202, "LAK": 200, "HSE06": 213, "semicore r²SCAN": 219}, "the 12 with 5 O": {"r²SCAN": 197, "LAK": 194, "HSE06": 207, "semicore r²SCAN": 215}, "the 12 with 6 O": {"r²SCAN": 207, "LAK": 205, "HSE06": 218, "semicore r²SCAN": 222}}}, "⁷¹Ga": {"columns": "the atom (and its neighbours), its shortest and longest bonds in Å, C_Q in MHz in r²SCAN, LAK, HSE06 and semicore r²SCAN, and η in r²SCAN", "rows": ["24 (5 O) 1.81 2.05 17.8 17.9 18.3 18.9 0.40", "25 (4 O) 1.82 1.92 24.6 24.9 25.7 26.9 0.39", "26 (4 O) 1.79 1.90 -14.1 -14.1 -14.9 -15.7 0.77", "27 (4 O) 1.82 1.86 -13.6 -13.6 -14.5 -14.9 0.91", "28 (4 O) 1.83 1.93 16.4 16.5 17.0 17.8 0.62", "29 (4 O) 1.83 1.93 10.7 10.7 11.2 11.9 0.31", "30 (4 O) 1.78 1.90 16.9 16.8 17.6 18.0 0.20", "31 (4 O) 1.80 1.88 -12.9 -12.9 -13.7 -13.9 0.70", "32 (4 O) 1.84 1.88 -14.8 -14.8 -15.4 -16.2 0.52", "33 (4 O) 1.80 1.88 20.8 20.7 21.7 22.6 0.42", "34 (4 O) 1.84 1.90 14.7 14.9 15.2 16.0 0.18", "35 (5 O) 1.88 2.00 -7.1 -7.2 -7.5 -8.0 0.41", "36 (4 O) 1.83 1.89 18.3 18.6 18.9 20.1 0.18", "37 (4 O) 1.81 1.91 21.0 21.0 21.9 22.7 0.61", "38 (4 O) 1.81 1.90 10.5 10.4 10.8 11.3 0.59", "39 (4 O) 1.80 1.88 16.5 16.6 17.3 17.9 0.85", "40 (4 O) 1.80 1.87 16.4 16.5 17.1 17.9 0.77", "41 (4 O) 1.84 1.90 6.3 6.2 6.7 -6.9 0.94", "42 (4 O) 1.80 1.92 -30.3 -30.4 -31.9 -33.7 0.55", "43 (5 O) 1.83 2.06 -21.3 -21.4 -22.1 -23.3 0.62", "44 (5 O) 1.85 2.12 16.5 16.8 17.3 17.5 0.44", "45 (4 O) 1.82 1.88 10.0 9.9 -10.5 -10.9 0.98", "46 (4 O) 1.81 1.93 30.0 29.9 31.0 32.6 0.57", "47 (4 O) 1.84 1.86 11.0 10.9 11.2 12.6 0.95"], "mean_size_of_C_Q_MHz": {"all": {"r²SCAN": 16.3, "LAK": 16.4, "HSE06": 17.1, "semicore r²SCAN": 17.8}, "the 20 with 4 O": {"r²SCAN": 16.5, "LAK": 16.5, "HSE06": 17.2, "semicore r²SCAN": 18.0}, "the 4 with 5 O": {"r²SCAN": 15.7, "LAK": 15.8, "HSE06": 16.3, "semicore r²SCAN": 16.9}}}, "⁶⁷Zn": {"columns": "the atom (and its neighbours), its shortest and longest bonds in Å, C_Q in MHz in r²SCAN, LAK, HSE06 and semicore r²SCAN, and η in r²SCAN", "rows": ["48 (4 O) 1.92 2.07 -14.5 -14.6 -15.3 -15.3 0.38", "49 (3 O) 1.88 1.89 51.9 53.1 52.7 53.2 0.04", "50 (5 O) 1.90 2.43 40.3 41.1 40.7 42.6 0.92", "51 (4 O) 1.92 2.01 29.4 29.8 29.6 29.7 0.34", "52 (4 O) 1.89 2.07 -24.5 -24.7 -25.8 -25.1 0.47", "53 (4 O) 1.91 2.03 17.1 17.4 17.4 17.9 0.76", "54 (4 O) 1.95 2.02 -14.9 -15.1 -15.6 -14.3 0.67", "55 (5 O) 1.93 2.25 -31.2 -31.8 -32.2 -31.7 0.36", "56 (5 O) 1.92 2.49 -14.0 -14.2 -14.4 -14.6 0.85", "57 (5 O) 1.96 2.44 -25.8 -26.3 -26.7 -26.5 0.91", "58 (4 O) 1.88 2.02 18.4 18.7 18.5 19.1 0.38", "59 (4 O) 1.94 2.08 14.7 14.9 15.1 14.5 0.64", "60 (4 O) 1.89 2.05 17.8 18.2 18.4 17.8 0.56", "61 (4 O) 1.92 2.08 24.6 25.1 25.2 25.2 0.33", "62 (4 O) 1.91 2.02 13.2 13.5 13.9 13.6 0.57", "63 (4 O) 1.90 2.10 -21.2 -21.7 -22.1 -21.6 0.66", "64 (5 O) 2.00 2.20 10.5 10.8 10.6 10.6 0.61", "65 (5 O) 1.98 2.27 25.9 26.5 26.1 26.8 0.26", "66 (4 O) 1.87 2.14 -26.0 -26.2 -26.8 -25.5 0.83", "67 (4 O) 1.92 2.04 17.7 18.2 18.0 18.7 0.20", "68 (5 O) 1.97 2.29 -14.5 -14.9 -15.0 -14.3 0.57", "69 (4 O) 1.90 2.05 21.6 22.1 22.2 21.7 0.81", "70 (5 O) 1.97 2.20 10.7 10.9 10.5 11.4 0.93", "71 (5 O) 1.96 2.30 26.1 26.9 26.4 26.8 0.72"], "mean_size_of_C_Q_MHz": {"all": {"r²SCAN": 21.9, "LAK": 22.4, "HSE06": 22.5, "semicore r²SCAN": 22.4}, "the 14 with 4 O": {"r²SCAN": 19.7, "LAK": 20.0, "HSE06": 20.3, "semicore r²SCAN": 20.0}, "the 9 with 5 O": {"r²SCAN": 22.1, "LAK": 22.6, "HSE06": 22.5, "semicore r²SCAN": 22.8}}}, "¹⁷O": {"columns": "the atom (and its neighbours), its shortest and longest bonds in Å, C_Q in MHz in r²SCAN, LAK, HSE06 and semicore r²SCAN, and η in r²SCAN", "rows": ["72 (In2GaZn) 1.85 2.55 2.85 2.67 2.97 2.85 0.81", "73 (InGaZn) 1.81 2.10 4.97 4.52 5.19 4.97 0.76", "74 (In4) 2.09 2.32 3.76 3.60 3.88 3.73 0.28", "75 (InGaZn2) 1.85 2.44 3.48 3.27 3.67 3.49 0.40", "76 (In2GaZn) 1.90 2.30 1.93 1.85 1.98 1.92 0.74", "77 (In3Zn) 1.94 2.25 -1.61 -1.56 -1.61 -1.60 0.85", "78 (In3Ga) 2.11 2.25 -2.30 -2.14 -2.43 -2.28 0.36", "79 (In3Zn) 2.08 2.16 1.16 1.04 1.26 1.16 0.43", "80 (GaZn2) 1.84 1.92 5.53 5.07 5.73 5.53 0.59", "81 (InZn2) 1.90 2.05 5.05 4.77 5.23 5.05 0.66", "82 (Ga2Zn) 1.81 1.96 5.86 5.48 6.04 5.87 0.35", "83 (Ga2Zn) 1.88 1.94 5.26 4.92 5.44 5.27 0.49", "84 (In2Ga) 1.81 2.12 5.41 4.98 5.67 5.42 0.72", "85 (InGaZn) 1.83 2.04 4.53 4.28 4.67 4.53 0.69", "86 (In2Zn2) 1.95 2.24 2.04 1.80 2.21 2.04 0.58", "87 (In2Ga) 1.81 2.29 4.42 4.21 4.48 4.43 0.48", "88 (InGaZn2) 1.88 2.18 -3.24 -3.16 -3.31 -3.25 0.75", "89 (In2Zn2) 1.95 2.21 -3.34 -3.22 -3.56 -3.33 0.47", "90 (InGa2) 1.82 2.06 4.59 4.22 4.80 4.61 0.21", "91 (Zn4) 1.92 2.07 -1.98 -1.86 -2.02 -1.96 0.50", "92 (InGaZn) 1.80 2.06 5.57 5.16 5.77 5.57 0.34", "93 (InGaZn) 1.80 2.10 5.50 5.11 5.73 5.50 0.45", "94 (In2GaZn) 1.87 2.38 -3.71 -3.58 -3.85 -3.70 0.92", "95 (InGa2Zn) 1.90 2.25 3.35 3.22 3.46 3.34 0.24", "96 (GaZn3) 1.90 2.08 -3.33 -3.25 -3.42 -3.33 0.64", "97 (InGaZn2) 1.86 2.18 -2.04 -1.92 -2.16 -2.05 0.58", "98 (In2GaZn) 2.05 2.19 -1.43 -1.29 -1.59 -1.43 0.80", "99 (InZn2) 1.93 2.12 4.27 4.05 4.42 4.26 0.56", "100 (In3Zn) 2.06 2.20 1.97 1.83 2.12 1.97 0.08", "101 (In2Ga) 1.87 2.24 5.88 5.48 6.11 5.89 0.33", "102 (In3Zn) 2.04 2.20 1.67 1.45 1.85 1.68 0.85", "103 (InGaZn) 1.84 2.06 5.06 4.67 5.29 5.07 0.41", "104 (InGaZn2) 1.91 2.19 2.57 2.50 2.56 2.57 0.35", "105 (In2GaZn) 1.85 2.30 -2.04 -2.01 -2.07 -2.04 0.50", "106 (Ga2Zn) 1.83 2.00 6.21 5.84 6.39 6.22 0.36", "107 (Ga3) 1.87 1.93 5.22 4.86 5.45 5.22 0.27", "108 (InGa2) 1.88 2.20 4.10 3.86 4.27 4.11 0.57", "109 (InZn3) 1.90 2.26 2.55 2.38 2.69 2.55 0.75", "110 (In2Zn) 1.96 2.08 5.59 5.03 5.90 5.58 0.06", "111 (InGa2) 1.88 2.08 3.03 2.89 3.16 3.03 0.55", "112 (InGa2) 1.81 2.18 5.51 5.10 5.73 5.52 0.73", "113 (InGa2) 1.84 2.24 4.11 3.79 4.32 4.12 0.44", "114 (InGaZn2) 1.81 2.58 -3.41 -3.17 -3.56 -3.42 0.29", "115 (InGaZn2) 1.89 2.30 3.03 2.72 3.24 3.03 0.27", "116 (InGaZn) 1.82 2.17 4.54 4.22 4.71 4.55 0.68", "117 (InGaZn) 1.84 2.05 5.25 4.91 5.43 5.25 0.16", "118 (In2Ga) 1.83 2.25 3.33 2.94 3.58 3.35 0.66", "119 (InGaZn2) 1.86 2.26 -2.71 -2.55 -2.85 -2.72 0.45", "120 (In2GaZn) 1.84 2.29 -1.59 -1.52 -1.63 -1.59 0.34", "121 (InGa2) 1.83 2.12 5.84 5.42 6.07 5.85 0.16", "122 (InGaZn2) 1.87 2.15 -1.55 -1.41 -1.66 -1.56 0.57", "123 (InGa2) 1.86 2.16 5.50 5.10 5.75 5.50 0.50", "124 (InGa2) 1.85 2.19 4.13 3.95 4.27 4.14 0.42", "125 (InGaZn2) 1.82 2.43 3.95 3.66 4.17 3.96 0.68", "126 (In3Zn) 1.94 2.27 1.81 1.67 -1.91 1.79 0.95", "127 (InGaZn2) 1.88 2.45 1.84 1.74 1.90 1.84 0.30", "128 (GaZn2) 1.84 1.97 5.16 4.76 5.34 5.16 0.26", "129 (In2Ga) 1.89 2.10 5.74 5.32 5.97 5.74 0.43", "130 (InGa2) 1.86 2.15 -4.12 -3.82 -4.31 -4.14 0.93", "131 (In2Ga2) 1.87 2.38 -1.78 -1.63 -1.91 -1.78 0.29", "132 (In2Zn2) 1.89 2.21 2.49 2.24 2.72 2.50 0.71", "133 (InGa2) 1.84 2.12 5.44 5.04 5.69 5.45 0.62", "134 (InGa2Zn) 1.87 2.49 3.11 2.93 3.23 3.11 0.90", "135 (InGaZn) 1.80 2.21 -5.57 -5.33 -5.76 -5.58 0.83", "136 (In3Zn) 2.02 2.30 2.27 2.14 2.41 2.25 0.89", "137 (InZn3) 1.89 2.29 1.42 1.42 1.47 1.42 0.24", "138 (InGa2Zn) 1.86 2.22 1.82 1.74 1.97 1.84 0.59", "139 (InGaZn2) 1.85 2.35 -2.83 -2.68 -2.97 -2.85 0.03", "140 (GaZn3) 1.84 2.14 -3.90 -3.71 -4.06 -3.90 0.71", "141 (InGaZn) 1.85 2.12 5.02 4.72 5.23 5.02 0.53", "142 (InGaZn2) 1.88 2.23 -2.95 -2.87 -2.99 -2.96 0.80", "143 (In3Ga) 1.90 2.37 2.66 2.55 2.72 2.64 0.92", "144 (In2GaZn) 1.84 2.41 -3.37 -3.21 -3.51 -3.39 0.33", "145 (Ga2Zn) 1.85 2.11 4.94 4.68 5.06 4.95 0.55", "146 (InGaZn) 1.84 2.16 5.49 5.16 5.65 5.50 0.71", "147 (InGa2) 1.83 2.20 4.84 4.62 4.96 4.85 0.13", "148 (In2Ga) 1.83 2.07 5.19 4.78 5.44 5.20 0.28", "149 (In2Zn) 1.88 2.10 5.02 4.60 5.27 5.02 0.38", "150 (GaZn2) 1.83 1.92 5.83 5.50 5.98 5.84 0.36", "151 (In3Zn) 1.97 2.21 3.08 2.86 3.29 3.06 0.68", "152 (GaZn2) 1.79 2.05 4.44 4.16 4.56 4.45 0.93", "153 (InGa2Zn) 1.97 2.20 1.93 1.80 2.03 1.93 0.80", "154 (In2Zn2) 1.96 2.42 3.11 2.87 3.27 3.11 0.24", "155 (In2Ga) 1.80 2.12 6.27 5.83 6.49 6.26 0.40", "156 (In2Zn2) 1.96 2.49 3.88 3.67 4.07 3.88 0.17", "157 (In2Ga) 1.80 2.39 4.35 4.00 4.57 4.35 0.67", "158 (In2Ga) 1.86 2.31 3.69 3.45 3.86 3.69 0.41", "159 (Ga3) 1.87 2.05 4.71 4.46 4.90 4.72 0.49", "160 (In3Zn) 2.08 2.33 3.38 3.11 3.64 3.39 0.34", "161 (InGaZn) 1.80 2.02 5.20 4.79 5.44 5.19 0.22", "162 (InGaZn2) 1.90 2.23 1.94 1.87 1.90 1.92 0.92", "163 (In2Ga) 1.84 2.14 5.33 4.92 5.55 5.35 0.41", "164 (InGaZn2) 1.93 2.15 2.67 2.56 2.76 2.67 0.56", "165 (Ga3) 1.78 1.92 5.02 4.63 5.24 5.04 0.29", "166 (In2Zn) 1.91 2.08 5.89 5.49 6.13 5.88 0.45", "167 (In2GaZn) 1.91 2.41 -2.24 -2.11 -2.33 -2.24 0.73"], "mean_size_of_C_Q_MHz": {"all": {"r²SCAN": 3.8, "LAK": 3.55, "HSE06": 3.96, "semicore r²SCAN": 3.8}, "the 48 with 3 metals": {"r²SCAN": 5.03, "LAK": 4.69, "HSE06": 5.23, "semicore r²SCAN": 5.04}, "the 48 with 4 metals": {"r²SCAN": 2.56, "LAK": 2.42, "HSE06": 2.68, "semicore r²SCAN": 2.56}}}, "run_times": ["r²SCAN ground state, with core levels and field gradients, in VASP (168 atoms): 440 s on 16 vCPUs (AMD EPYC).", "LAK ground state, with core levels and field gradients, in VASP (168 atoms): 636 s on 16 vCPUs (Intel Xeon).", "HSE06 ground state, with core levels and field gradients, in VASP (168 atoms): 4,514 s on 16 vCPUs (AMD EPYC).", "semicore r²SCAN ground state, with core levels and field gradients, in VASP (168 atoms): 3,797 s on 16 vCPUs (Intel Xeon)."]}